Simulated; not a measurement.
{"formula": "RbAgCuBr6", "space_group": "Cm", "property": "band gap", "method": {"name": "HSE06, without phonons or spin–orbit coupling", "program": "dft", "known_error": "We have no test on such magnets, and in our tests on 44 magnetic insulators of 3d metals HSE06 missed the measured gap by 0.7 eV on average."}, "notes": ["Whether the gap is direct is judged in the zone of the magnetic cell, which is twice as large as the crystal's primitive cell and folds its bands.", "HSE06 can hold up moments and open a false gap in a compound of more than divalent copper that is really a metal.", "The remaining notes are on the crystal's structure and ground state.", "r²SCAN binds monovalent Cu in halides too weakly against divalent Cu and the metal, by 0.3 to 0.5 eV for each Cu atom in our tests against measurement. So it makes the real CuCl, CuBr and CuI unstable, and halides with less Cu too stable.", "r²SCAN+rVV10 can choose the wrong magnetic order, or give one to a crystal that really has none."], "values": {"band_gap_eV": 0.63, "gap_type": "indirect", "least_direct_gap_eV": 0.79, "sizes_of_the_largest_moments_within_atomic_spheres_μB": {"Cu": 0.52}}, "structure": {"cell": {"a": 10.992, "b": 6.164, "c": 7.883, "beta": 100.26}, "sites": [["Rb", "2a", 0, 0, 0], ["Ag", "2a", 0.3534, 0, 0.5826], ["Cu", "2a", 0.6431, 0, 0.4199], ["Br", "2a", 0.131, 0, 0.4417], ["Br", "2a", 0.3129, 0, 0.8856], ["Br", "2a", 0.426, 0, 0.2946], ["Br", "2a", 0.5849, 0, 0.7002], ["Br", "2a", 0.6844, 0, 0.136], ["Br", "2a", 0.8517, 0, 0.5574]], "relaxed_in": "r²SCAN+rVV10", "starting_structure": "a calculated one from the Alexandria database"}, "ground_state": {"method": "r²SCAN+rVV10", "program": "dft", "energy_above_hull_meV_per_atom": 43, "band_gap_eV": 0.13, "magnetic_order": "antiferromagnetic"}, "notes_on_the_results": {"notes": ["The remaining notes are on the crystal's structure and ground state.", "The crystal's relaxation began in space group P1 with 9 atoms in the primitive cell, and ended within 0.03 Å of the higher symmetry of space group Cm."]}, "run_times": {"this_property": ["HSE06 single point with band energies, 2 runs (18 atoms, 16 k-points, spin-polarised): 57 s (bands at 7 k-points) and 63 s (bands at 9 k-points) on 32 vCPUs (Intel Xeon).", "PBEsol+U single point (18 atoms, 8 k-points, spin-polarised): 17 s on 4 vCPUs (Intel Xeon).", "HSE06 single point (18 atoms, 16 k-points, spin-polarised): 30 s on 32 vCPUs (Intel Xeon).", "Together these used 81 vCPU-minutes."]}}